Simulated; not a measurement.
{"formula": "C8H7F3O6PbS", "space_group": "P-1", "property": "band gap", "method": {"name": "HSE06, without phonons or spin–orbit coupling, but for the values that name the coupling", "program": "dft", "known_error": ""}, "notes": ["The change that spin–orbit coupling makes to the gap is from HSE06 made self-consistent with it.", "In our tests on five halides of Tl or Pb, HSE06's gap with the coupling was 0.4 to 1.0 eV narrower than the measured one.", "Coordinates of k are in the reciprocal axes of the conventional cell."], "values": {"band_gap_eV": 3.28, "gap_type": "indirect", "valence_top_at": "zone-boundary point k = (0.5, 0.5, 0)", "conduction_bottom_at": "zone-boundary point k = (0.5, 0.5, 0.5)", "least_direct_gap_eV": 3.35, "least_direct_gap_at": "zone-boundary point k = (0.5, 0.5, 0.5)", "band_gap_with_spin_orbit_eV": 3.27, "least_direct_gap_with_spin_orbit_eV": 3.33}, "structure": {"cell": {"a": 7.513, "b": 7.965, "c": 9.864, "alpha": 84.66, "beta": 77.45, "gamma": 88.81}, "sites": [["Pb", "2i", 0.2267, 0.092, 0.0414], ["H", "2i", 0.0565, 1.0012, 0.6188], ["H", "2i", 0.1912, 0.8651, 0.4222], ["H", "2i", 0.3714, 0.4052, 0.9102], ["H", "2i", 0.3633, 0.3795, 0.4541], ["H", "2i", 0.3758, 0.2899, 0.2373], ["H", "2i", 0.4519, 0.6952, 0.3869], ["H", "2i", 0.5243, 0.2803, 0.851], ["C", "2i", -0.0153, 0.5438, 0.2772], ["C", "2i", 0.1806, 0.9312, 0.6246], ["C", "2i", 0.2325, 0.9429, 0.7522], ["C", "2i", 0.2607, 0.8499, 0.5083], ["C", "2i", 0.4017, 0.8747, 0.7871], ["C", "2i", 0.4147, 0.7482, 0.4865], ["C", "2i", 0.48, 0.2379, 0.29], ["C", "2i", 0.4739, 0.2931, 0.42], ["O", "2i", 0.0412, 0.6958, 0.0231], ["O", "2i", 0.1267, 0.0222, 0.8457], ["O", "2i", 0.2372, 0.768, 0.1782], ["O", "2i", 0.2718, 0.4963, 0.081], ["O", "2i", 0.3936, 0.3029, 0.8622], ["O", "2i", 0.4367, 0.9173, 0.9016], ["S", "2i", 0.1496, 0.6353, 0.1219], ["F", "2i", 0.1346, 0.5538, 0.7594], ["F", "2i", 0.1052, 0.3348, 0.6515], ["F", "2i", 0.0741, 0.4501, 0.3614]], "relaxed_in": "r²SCAN+rVV10", "starting_structure": "a measured one from the Crystallography Open Database"}, "ground_state": {"method": "r²SCAN+rVV10", "program": "dft", "energy_above_hull_meV_per_atom": 268, "band_gap_eV": 2.63, "band_gap_with_spin_orbit_eV": 2.63, "magnetic_order": "none"}, "notes_on_the_results": {"notes": ["The remaining notes are on the crystal's structure and ground state.", "Its volume ends 6% smaller than in the measured structure from which it began. The calculation leaves out thermal and zero-point expansion."]}, "run_times": {"this_property": ["HSE06 single point with band energies (52 atoms, 18 k-points, bands at 7 k-points): 40 s on 32 vCPUs (Intel Xeon).", "HSE06 single point with band energies (52 atoms, 8 k-points, bands at 1 k-point): 15 s on 16 vCPUs (AMD EPYC).", "HSE06+SOC single point with band energies (52 atoms, 8 k-points, bands at 1 k-point): 2.2 min on 32 vCPUs (Intel Xeon).", "Together these used 97 vCPU-minutes."]}}